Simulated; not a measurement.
{"material": "amorphous SiO₂/largely crystalline HfO₂ with an oxide layer of 75% Nb and 25% Ta", "family": "dipole layers between amorphous silica and largely crystalline hafnia", "design": {"dopant": "Ta", "codopant": "Nb", "share": 75}, "added_cations_1e14_per_cm2": {"Nb": 5.44, "Ta": 1.81}, "method": "Learned potentials made this structure. NEP89 quenched the two films, and PET-MAD relaxed them, and then, with every mass set to 25 u, melted the middle of the stack at 5000 K, held it at 3200 K for 4.5 ps, cooled it to 1400 K in 9 ps and then to 100 K, and relaxed it. r²SCAN at 500 eV (PAW, Γ point, dipole correction) then relaxed it for up to 12 steps, towards 0.12 eV/Å. Atoms tagged 0 stayed where the potentials put them, and those tagged 2 moved as one body. The undoped stacks' and crystalline oxides' values were calculated beforehand in the DFT code, with the same PAW files. A threshold shift is the vacuum step of a blank, which is the same stack with a layer of HfO₂, less this stack's.", "check_against_measurements": "This method missed its check: for six elements, differences between mean shifts were 0.32 V off, where 0.25 was allowed and predicting no change gives 0.44. That supports a large change's direction, and not its size. The other quantities are unchecked. No measured shift was compared for Nb.", "limits": "There is no silicon channel, gate metal or fixed charge, and the layer was put at the interface by hand. The potentials have no explicit long-range electrostatics. PET-MAD's energies favour large dipoles more than r²SCAN's do, so it probably exaggerates differences between layers. The slab's free faces can set its gap. The melt's height is fixed by an assumed volume for each oxide, which the added thickness mostly repeats.", "note": "This is one small glass. Its step scatters from glass to glass by 0.6 to 1.2 V, depending on the layer, so only the mean of many is a prediction. A state's shares are as the DFT code divides it among the atoms, and another division would give other shares.", "zero_of_the_shifts": "The blank only adds HfO₂ to HfO₂, which should shift nothing, yet its vacuum step lies 0.26 ± 0.05 V from that of the stack with no layer, for an unknown cause. So the zero of these shifts is unsure by about that much, and those from the blank were mostly more negative than the measured ones.", "threshold_shift_of_all_cells_V": {"mean": -0.292, "standard_error": 0.065, "cells": 128, "mean_from_the_stack_with_no_layer": -0.027}, "r2SCAN": {"vacuum_step_hafnia_less_silica_eV": -0.385, "slab_gap_eV": 3.023, "highest_filled_state_shares": {"O": 0.94, "Si": 0.0, "Hf": 0.05, "Nb": 0.01, "Ta": 0.0}, "lowest_empty_state_shares": {"O": 0.32, "Si": 0.03, "Hf": 0.0, "Nb": 0.64, "Ta": 0.0}, "threshold_shift_V": -1.241, "largest_force_left_eV_per_angstrom": 0.108, "dopants": {"Nb": {"effective_coordination_number": 4.42, "oxygen_bond_angstrom": 1.896, "share_of_its_oxygens_on_Si": 0.36, "share_of_its_oxygens_on_Hf": 0.54}, "Ta": {"effective_coordination_number": 4.74, "oxygen_bond_angstrom": 1.914, "share_of_its_oxygens_on_Si": 0.22, "share_of_its_oxygens_on_Hf": 0.56}}, "Si_O_Si_bridges": 39, "oxygens_on_one_Si": 18, "O_O_bonds": 0}, "structure_from_the_learned_potentials": {"cell_angstrom": [10.5, 10.5, 30.0], "elements": "O Si O O O O O O O O O O O Si Si Si O O Si Si O O O O Si Si O Si Si O Si O Si O O O O Si O Si Si O O O Si O O O O O Si O O O O O O O Si O Si O Si O O Si Si Si Si O O O O Hf O O O Hf O O O Hf O O Hf O O Hf Hf O O Hf O O O O Hf O O O O Hf Hf O Hf O Hf Hf O Hf O O O Hf O O Hf O O Hf O O O Hf Hf O Hf O O O O Hf Hf O O Hf O O O O O Hf O O O O Nb O O O Ta O O Nb O O Nb O O O Nb O O O O Nb Ta O O O O Nb", "tags": "1001100011101111001100100000111001101100011111010110100111100001110011001211212221112211222111111221212222212112122211212211211122122112211122211111111111111111111111111111", "positions_angstrom": [[9.923, 0.389, 11.767], [8.002, 7.991, 6.163], [7.133, 3.147, 7.534], [7.799, 6.718, 9.684], [3.29, 8.587, 10.689], [8.863, 3.274, 5.626], [6.727, 7.056, 5.777], [1.797, 2.548, 8.613], [9.176, 8.925, 9.948], [5.52, 7.642, 12.784], [2.257, 6.386, 10.895], [3.029, 1.208, 6.699], [0.507, 0.29, 9.439], [8.386, 8.742, 13.757], [0.183, 2.401, 14.889], [7.616, 3.273, 15.118], [7.755, 9.486, 5.502], [6.931, 1.698, 5.278], [1.657, 6.156, 14.151], [3.658, 0.548, 12.366], [6.109, 5.636, 7.91], [7.339, 0.576, 7.638], [0.137, 2.621, 10.619], [2.779, 5.827, 8.515], [5.842, 5.8, 6.322], [6.678, 1.872, 8.405], [9.803, 2.257, 8.082], [6.895, 0.259, 6.079], [4.219, 9.685, 9.938], [4.157, 10.213, 20.471], [2.123, 7.85, 11.552], [10.271, 7.116, 8.294], [10.006, 3.238, 6.764], [1.984, 4.83, 13.164], [5.062, 10.307, 12.819], [5.298, 10.439, 6.081], [3.569, 4.259, 10.667], [5.944, 9.062, 12.134], [10.113, 4.796, 7.21], [2.876, 5.554, 6.915], [8.895, 7.682, 8.953], [7.085, 1.816, 9.948], [8.578, 2.658, 12.26], [5.703, 9.285, 10.509], [10.346, 9.822, 10.587], [6.775, 4.592, 10.338], [8.03, 8.326, 7.748], [2.023, 7.494, 13.169], [1.516, 6.285, 6.33], [10.047, 8.435, 17.17], [10.045, 2.006, 11.999], [4.183, 9.732, 8.247], [7.553, 9.128, 12.399], [0.881, 2.665, 6.114], [4.234, 6.1, 6.192], [8.07, 9.984, 14.72], [7.242, 4.592, 14.275], [3.731, 0.564, 10.708], [3.423, 5.747, 9.986], [3.01, 3.944, 6.722], [10.464, 6.344, 6.871], [6.355, 4.455, 5.507], [4.367, 0.51, 7.285], [4.665, 5.017, 13.357], [0.42, 2.457, 13.255], [6.399, 5.922, 9.462], [2.219, 2.569, 7.033], [7.271, 3.165, 5.922], [0.436, 1.899, 9.199], [4.938, 6.395, 10.019], [9.401, 7.14, 5.864], [5.075, 1.674, 8.187], [9.062, 7.69, 19.33], [9.18, 10.136, 24.295], [1.863, 9.605, 19.81], [1.846, 8.933, 15.573], [5.679, 8.673, 22.901], [8.103, 9.405, 18.529], [2.18, 0.896, 22.715], [2.18, 3.421, 22.903], [7.43, 0.93, 24.67], [6.117, 6.27, 14.14], [0.523, 1.822, 20.994], [9.223, 3.02, 15.213], [7.429, 7.554, 23.191], [3.928, 6.181, 24.662], [3.829, 2.237, 21.019], [3.613, 8.428, 19.6], [2.18, 10.138, 24.296], [3.931, 8.989, 24.722], [9.178, 0.89, 22.712], [5.961, 0.711, 20.618], [5.178, 7.19, 18.862], [8.384, 5.304, 17.411], [9.997, 8.763, 13.663], [9.876, 10.257, 19.217], [9.131, 6.206, 20.674], [3.93, 0.93, 24.666], [2.18, 8.671, 22.904], [7.665, 4.966, 20.114], [5.68, 6.147, 22.71], [0.441, 8.381, 19.03], [3.93, 2.306, 23.195], [9.18, 3.416, 22.906], [5.68, 4.89, 24.291], [7.427, 3.74, 24.721], [3.928, 7.557, 23.193], [1.892, 5.672, 20.572], [7.429, 8.988, 24.718], [2.017, 4.626, 16.893], [2.93, 1.498, 18.637], [0.431, 3.737, 24.721], [7.368, 2.128, 21.132], [5.681, 10.139, 24.295], [9.181, 8.668, 22.903], [0.427, 6.178, 24.671], [9.15, 1.288, 20.426], [4.069, 7.34, 21.154], [9.183, 6.14, 22.71], [2.312, 0.926, 20.57], [2.174, 6.145, 22.712], [3.93, 3.74, 24.721], [3.932, 4.881, 20.604], [9.592, 6.669, 16.381], [0.429, 7.551, 23.196], [5.324, 6.555, 15.913], [5.753, 6.002, 20.5], [7.867, 0.436, 17.166], [0.43, 8.987, 24.722], [7.429, 6.181, 24.662], [5.71, 4.439, 18.965], [2.179, 4.889, 24.294], [7.428, 2.303, 23.196], [0.475, 7.393, 21.02], [5.458, 1.851, 18.995], [0.43, 2.302, 23.195], [5.68, 3.423, 22.9], [5.973, 9.864, 18.583], [7.278, 7.234, 21.152], [7.687, 10.233, 20.386], [5.682, 0.897, 22.714], [9.18, 4.888, 24.295], [0.428, 0.928, 24.666], [7.378, 7.902, 17.281], [7.891, 7.334, 14.42], [2.593, 5.886, 15.439], [7.576, 3.951, 18.347], [7.016, 3.216, 16.639], [3.836, 3.785, 17.337], [0.122, 4.87, 20.626], [4.436, 0.515, 17.923], [0.373, 0.798, 15.146], [2.137, 7.107, 19.09], [6.983, 3.056, 11.35], [3.807, 9.173, 17.633], [5.735, 9.314, 15.692], [1.058, 9.723, 14.287], [4.965, 1.136, 16.311], [0.129, 6.254, 14.683], [2.384, 10.209, 12.937], [5.556, 7.995, 17.048], [6.952, 1.927, 14.479], [0.813, 8.696, 11.188], [3.289, 2.044, 12.916], [8.759, 2.634, 18.938], [3.505, 3.905, 12.536], [6.798, 0.451, 15.681], [1.25, 3.228, 15.748], [0.474, 5.808, 17.408], [5.472, 2.855, 12.18], [2.15, 4.225, 19.046], [3.988, 3.491, 19.17]]}, "structure_after_r2SCAN": {"cell_angstrom": [10.5, 10.5, 30.0], "elements": "O Si O O O O O O O O O O O Si Si Si O O Si Si O O O O Si Si O Si Si O Si O Si O O O O Si O Si Si O O O Si O O O O O Si O O O O O O O Si O Si O Si O O Si Si Si Si O O O O Hf O O O Hf O O O Hf O O Hf O O Hf Hf O O Hf O O O O Hf O O O O Hf Hf O Hf O Hf Hf O Hf O O O Hf O O Hf O O Hf O O O Hf Hf O Hf O O O O Hf Hf O O Hf O O O O O Hf O O O O Nb O O O Ta O O Nb O O Nb O O O Nb O O O O Nb Ta O O O O Nb", "tags": "1001100011101111001100100000111001101100011111010110100111100001110011001211212221112211222111111221212222212112122211212211211122122112211122211111111111111111111111111111", "positions_angstrom": [[9.992, 0.385, 11.745], [8.002, 7.991, 6.163], [7.133, 3.147, 7.534], [7.783, 6.752, 9.692], [3.374, 8.582, 10.682], [8.863, 3.274, 5.626], [6.727, 7.056, 5.777], [1.797, 2.548, 8.613], [9.221, 8.923, 9.931], [5.623, 7.67, 12.69], [2.261, 6.409, 10.863], [3.029, 1.208, 6.699], [0.53, 0.293, 9.396], [8.464, 8.845, 13.677], [0.239, 2.422, 14.86], [7.678, 3.393, 14.994], [7.755, 9.486, 5.502], [6.931, 1.698, 5.278], [1.715, 6.19, 14.076], [3.755, 0.566, 12.359], [6.109, 5.636, 7.91], [7.339, 0.576, 7.638], [0.156, 2.626, 10.604], [2.779, 5.827, 8.515], [5.842, 5.8, 6.322], [6.678, 1.872, 8.405], [9.803, 2.257, 8.082], [6.895, 0.259, 6.079], [4.265, 9.696, 9.925], [4.17, 10.504, 20.272], [2.182, 7.872, 11.52], [10.271, 7.116, 8.294], [10.006, 3.238, 6.764], [2.064, 4.849, 13.124], [5.194, 10.346, 12.752], [5.298, 10.439, 6.081], [3.576, 4.261, 10.668], [6.05, 9.091, 12.049], [10.113, 4.796, 7.21], [2.876, 5.554, 6.915], [8.895, 7.682, 8.953], [7.115, 1.84, 9.938], [8.62, 2.617, 12.248], [5.773, 9.314, 10.434], [10.391, 9.828, 10.556], [6.818, 4.599, 10.305], [8.03, 8.326, 7.748], [2.103, 7.529, 13.123], [1.516, 6.285, 6.33], [10.093, 8.659, 16.952], [10.092, 2.001, 11.988], [4.183, 9.732, 8.247], [7.663, 9.129, 12.274], [0.881, 2.665, 6.114], [4.234, 6.1, 6.192], [8.098, 10.162, 14.512], [7.407, 4.701, 14.079], [3.777, 0.569, 10.697], [3.428, 5.74, 9.985], [3.01, 3.944, 6.722], [10.464, 6.344, 6.871], [6.355, 4.455, 5.507], [4.367, 0.51, 7.285], [4.76, 5.052, 13.32], [0.492, 2.448, 13.227], [6.402, 5.928, 9.462], [2.219, 2.569, 7.033], [7.271, 3.165, 5.922], [0.439, 1.901, 9.191], [4.942, 6.391, 10.016], [9.401, 7.14, 5.864], [5.075, 1.674, 8.187], [9.079, 7.974, 19.129], [9.19, 10.439, 24.115], [1.87, 9.903, 19.614], [1.94, 8.891, 15.521], [5.69, 8.975, 22.722], [8.086, 9.672, 18.369], [2.19, 1.198, 22.535], [2.191, 3.724, 22.724], [7.44, 1.232, 24.491], [6.207, 6.339, 14.07], [0.533, 2.092, 20.809], [9.249, 2.989, 15.134], [7.439, 7.857, 23.012], [3.938, 6.483, 24.483], [3.858, 2.515, 20.837], [3.613, 8.716, 19.419], [2.19, 10.44, 24.117], [3.941, 9.291, 24.543], [9.188, 1.193, 22.532], [5.97, 1.012, 20.462], [5.175, 7.454, 18.7], [8.388, 5.563, 17.217], [10.079, 8.834, 13.642], [9.867, 10.54, 19.017], [9.156, 6.509, 20.498], [3.94, 1.233, 24.487], [2.19, 8.973, 22.724], [7.703, 5.261, 19.92], [5.691, 6.449, 22.53], [0.449, 8.679, 18.827], [3.94, 2.608, 23.016], [9.19, 3.718, 22.727], [5.69, 5.192, 24.112], [7.437, 4.043, 24.542], [3.938, 7.859, 23.014], [1.923, 5.981, 20.411], [7.439, 9.291, 24.538], [1.989, 4.762, 16.823], [2.941, 1.77, 18.473], [0.441, 4.04, 24.542], [7.377, 2.426, 20.942], [5.691, 10.442, 24.115], [9.192, 8.97, 22.724], [0.437, 6.481, 24.492], [9.165, 1.57, 20.242], [4.055, 7.624, 20.971], [9.193, 6.442, 22.531], [2.318, 1.203, 20.391], [2.184, 6.447, 22.533], [3.941, 4.042, 24.541], [3.958, 5.169, 20.448], [9.638, 6.869, 16.209], [0.44, 7.853, 23.017], [5.399, 6.702, 15.807], [5.775, 6.289, 20.331], [7.868, 0.656, 16.945], [0.441, 9.29, 24.543], [7.439, 6.484, 24.483], [5.736, 4.705, 18.813], [2.19, 5.191, 24.115], [7.439, 2.605, 23.017], [0.48, 7.709, 20.834], [5.484, 2.117, 18.809], [0.44, 2.605, 23.016], [5.69, 3.725, 22.721], [5.978, 10.121, 18.385], [7.289, 7.53, 20.963], [7.684, 10.528, 20.207], [5.693, 1.199, 22.535], [9.19, 5.19, 24.115], [0.438, 1.23, 24.487], [7.369, 8.161, 17.133], [7.969, 7.459, 14.391], [2.643, 5.976, 15.371], [7.601, 4.22, 18.183], [7.023, 3.474, 16.484], [3.851, 4.0, 17.203], [0.156, 5.182, 20.48], [4.45, 0.786, 17.754], [0.51, 0.836, 15.163], [2.145, 7.394, 18.909], [7.04, 3.084, 11.344], [3.833, 9.44, 17.456], [5.712, 9.472, 15.465], [1.156, 9.759, 14.287], [4.973, 1.33, 16.114], [0.176, 6.288, 14.546], [2.503, 10.212, 12.949], [5.556, 8.214, 16.881], [6.92, 2.107, 14.334], [0.891, 8.732, 11.138], [3.391, 2.049, 12.935], [8.797, 2.907, 18.744], [3.59, 3.915, 12.54], [6.786, 0.59, 15.477], [1.256, 3.319, 15.707], [0.488, 6.013, 17.282], [5.501, 2.872, 12.107], [2.17, 4.469, 18.94], [4.027, 3.762, 19.037]]}, "run_times": ["melt and quench of 2 cells with the learned potential PET-MAD, 64 runs (172 atoms): 2,526 to 6,703 s each on 4 vCPUs (AMD EPYC, Intel Xeon).", "r²SCAN relaxation, 128 runs (172 atoms): 105 to 1,336 s each on 16 vCPUs (AMD EPYC, Intel Xeon).", "HSE06 single point, 4 runs (172 atoms): 536 to 884 s each on 16 vCPUs (AMD EPYC)."]}